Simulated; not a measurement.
{"formula": "GdScO3", "space_group": "Pnma", "property": "relaxed structure and ground state", "method": {"name": "revPBE+D3", "program": "dft", "in_general": "The crystal is relaxed with density functional theory in a plane-wave PAW code, using revPBE+D3, with spin. That is revPBE, a GGA functional, with the D3(BJ) correction for dispersion forces. DFT starts from a learned potential's guess (PET-MAD or PET-OMat) where that lies near the starting structure, and from the starting structure too where the guess goes far. A few collinear magnetic orders are tried wherever a moment survives, and the relaxation keeps the starting symmetry unless such an order lowers it. All this is at 0 K, for perfectly ordered crystals, without zero-point energy, spin–orbit coupling or a Hubbard U."}, "values": {"volume_Å3_per_atom": 12.46, "density_g_per_cm3": 6.67, "formation_energy_eV_per_atom": -3.53, "band_gap_eV": 3.42, "least_direct_gap_eV": 3.42, "magnetic_order": "antiferromagnetic", "net_spin_moment_μB_per_formula_unit": 0.0, "largest_atomic_spin_moment_μB": 6.78}, "structure": {"cell": {"a": 5.744, "b": 7.932, "c": 5.471}, "sites": [["Gd", "4c", 0.0606, 0.25, 0.4823], ["Sc", "4a", 0, 0, 0], ["O", "4c", 0.4499, 0.25, 0.623], ["O", "8d", 0.1946, 0.5638, 0.6916]], "relaxed_in": "revPBE+D3", "starting_structure": "a measured one from the Crystallography Open Database", "before_relaxation": {"space_group": "Pnma", "cell": {"a": 5.742, "b": 7.926, "c": 5.482}, "sites": [["Gd", "4c", 0.0594, 0.25, 0.4839], ["Sc", "4a", 0, 0, 0], ["O", "4c", 0.4494, 0.25, 0.6201], ["O", "8d", 0.1956, 0.5623, 0.6927]]}}, "measured": ["Measured at an unlisted temperature: a = 5.742 Å, b = 7.926 Å and c = 5.482 Å (Zhurnal Neorganicheskoi Khimii 32, 2087, 1987; COD 1539552). The relaxed volume is 0.1% smaller. In the measured cell, the relaxed fractional coordinates put every atom within 0.02 Å of its measured place."], "notes_on_the_results": {"notes": ["Relaxed GdScO₃: space group Pnma, 20 atoms in the primitive cell, 12.46 Å³ per atom, 6.67 g/cm³", "Neighbours: Gd has 8 O at 2.25 to 2.85 Å [1 more O at 3.37 Å]. Sc has 6 O (2 at 2.09 and 4 at 2.11 Å) [ScO₆ octahedron]. O1 has 2 Sc at 2.11 Å and 2 Gd at 2.25 and 2.37 Å. O2 has 2 Sc at 2.09 and 2.11 Å and 3 Gd (1 at 2.29, 1 at 2.59 and 1 at 2.85 Å). The shortest Gd–Sc distance is 3.21 Å, Gd–Gd 3.84 Å and Sc–Sc 3.97 Å.", "Formation energy: −3.530 eV per atom, from hcp Gd (space group P6_3/mmc, antiferromagnetic in revPBE+D3, unlike the real metal), hcp Sc (space group P6_3/mmc) and O₂ molecules.", "Magnetism: antiferromagnetic, with no net moment. Spins are opposed in all of the Gd–Gd pairs at 3.84 Å and in all at 4.03 Å. The spins form alternating (110) layers, 2.3 Å apart. The pairs that O bridges at over 140° are Gd–O–Gd at 5.29 Å (153°), all parallel. The moments within atomic spheres, whose radii are about 0.4 of each atom's shortest bond and so grow with it, are Gd ±6.78 μB.", "This is the lowest state found from 14 collinear starts. On the structure relaxed from parallel spins, rougher runs with fewer k-points give the states these energies in meV per Gd, by the share of Gd–Gd pairs that are opposed: this order (all at 3.84 Å, all at 4.03 Å, all at 4.10 Å and none at 5.29 Å), −2.8; all at 3.84 Å, half at 4.03 Å, all at 4.10 Å and half at 5.29 Å, −2.3; half at 3.84 Å, all at 4.03 Å, half at 4.10 Å and half at 5.29 Å, −1.9; all at 3.84 Å, none at 4.03 Å, all at 4.10 Å and all at 5.29 Å, −1.9; parallel, 0. With the full k-points, and relaxed only where that promised a gain, this state lies 2.8 meV per Gd below parallel spins. This order promised next to none, so its structure is the one to which the parallel start relaxed. The list leaves out further states, from −1.6 up.", "Band gap (revPBE+D3): 3.42 eV, direct, at Γ."]}, "run_times": {"this_calculation": ["revPBE+D3 single point, 17 runs (spin-polarised): from 9 s (20 atoms, 24 k-points, light settings) to 83 s (20 atoms, 150 k-points) on 4 vCPUs, summing to 6.9 min.", "revPBE+D3 single point, 3 runs (spin-polarised): from 10 s (40 atoms, 12 k-points, light settings) to 31 s (20 atoms, 150 k-points) on 16 vCPUs, summing to 55 s.", "revPBE+D3 relaxation (20 atoms, 36 k-points, spin-polarised, 5 steps): 11 s on 16 vCPUs (Intel Xeon).", "revPBE+D3 single point with band energies, 2 runs (20 atoms, 150 k-points, spin-polarised): 22 s (bands at 18 k-points) and 28 s (bands at 70 k-points) on 16 vCPUs (AMD EPYC).", "s-dftd3, D3 dispersion energies at several volumes (20 atoms): 1 s on 4 vCPUs (AMD EPYC).", "Together these used 59 vCPU-minutes."]}}